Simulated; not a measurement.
{"formula": "C16H12F3NO3", "space_group": "P-1", "property": "Bader charges", "method": {"name": "r²SCAN+rVV10, with Bader's analysis of the density", "program": "our DFT code", "known_error": "In our tests on over 100 crystals, our DFT code's and VASP's mean charges of an element differed by 0.01 e in the median, and by about 0.3 e at most, in perchlorates, where our DFT code's match a calculation with all the electrons."}, "notes": ["Sites are numbered by element in the order of the structure's list, and are given only where an element's atoms differ by 0.05 e or more.", "A Bader charge is not an oxidation state: in a salt it's usually smaller, and in an alloy it also counts how the atoms share the space.", "Our own script averages the atoms' charges, and gives any maximum of the density on a bond between two like atoms of a non-metal or metalloid to those atoms.", "The remaining notes are on the crystal's structure and ground state.", "In a crystal of molecules, the gap in r²SCAN+rVV10 was typically 35 to 45% narrower than by G₀W₀ in our tests."], "values": {"mean_charges_e": {"C": 0.34, "H": 0.14, "O": -1.23, "N": -1.38, "F": -0.68}, "charges_of_unlike_sites_e": {"C1": -0.03, "C2": -0.04, "C3": -0.05, "C4": -0.03, "C5": 1.03, "C6": -0.01, "C7": -0.04, "C8": -0.04, "C9": -0.02, "C10": 1.84, "C11": 0.0, "C12": 0.01, "C13": 0.01, "C14": 0.48, "C15": 1.85, "C16": 0.47, "H1": 0.09, "H2": 0.08, "H3": 0.08, "H4": 0.04, "H5": 0.08, "H6": 0.1, "H7": 0.1, "H8": 0.13, "H9": 0.14, "H10": 0.14, "H11": 0.16, "H12": 0.56, "O1": -1.18, "O2": -1.26, "O3": -1.25}, "mean_basin_volumes_Å3": {"C": 9.6, "H": 5.6, "O": 18.2, "N": 13.5, "F": 14.6}}, "structure": {"cell": {"a": 6.795, "b": 9.66, "c": 11.001, "alpha": 97.33, "beta": 106.62, "gamma": 99.61}, "sites": [["C", "2i", 0.0304, 0.042, 0.2776], ["C", "2i", 0.0418, 0.2102, 0.7214], ["C", "2i", 0.0404, 0.929, 0.3451], ["C", "2i", 0.0706, 0.986, 0.856], ["C", "2i", 0.1326, 0.1889, 0.3443], ["C", "2i", 0.1316, 0.2395, 0.8562], ["C", "2i", 0.1506, 0.1243, 0.9224], ["C", "2i", 0.1966, 0.3874, 0.922], ["C", "2i", 0.2588, 0.4324, 0.0509], ["C", "2i", 0.2836, 0.6434, 0.6136], ["C", "2i", 0.3174, 0.5808, 0.1144], ["C", "2i", 0.3333, 0.6965, 0.0493], ["C", "2i", 0.3625, 0.6117, 0.2492], ["C", "2i", 0.3941, 0.8336, 0.1187], ["C", "2i", 0.4015, 0.796, 0.6888], ["C", "2i", 0.4214, 0.7513, 0.3132], ["H", "2i", 0.0304, 0.2986, 0.6701], ["H", "2i", 0.082, 0.896, 0.9052], ["H", "2i", 0.1208, 0.9496, 0.4484], ["H", "2i", 0.1997, 0.2033, 0.4508], ["H", "2i", 0.1858, 0.4656, 0.8591], ["H", "2i", 0.2307, 0.1445, 0.0255], ["H", "2i", 0.2637, 0.3556, 0.115], ["H", "2i", 0.3053, 0.6823, 0.9461], ["H", "2i", 0.3472, 0.526, 0.3026], ["H", "2i", 0.414, 0.928, 0.0763], ["H", "2i", 0.4521, 0.7827, 0.4162], ["H", "2i", 0.4836, 0.9657, 0.2999], ["O", "2i", 0.1473, 0.2901, 0.2896], ["O", "2i", 0.4355, 0.88, 0.6145], ["O", "2i", 0.4464, 0.8192, 0.8074], ["N", "2i", 0.4373, 0.8584, 0.2476], ["F", "2i", 0.0967, 0.6472, 0.5299], ["F", "2i", 0.2461, 0.5523, 0.6908], ["F", "2i", 0.3931, 0.5859, 0.5437]], "relaxed_in": "r²SCAN+rVV10", "starting_structure": "a measured one from the Crystallography Open Database"}, "ground_state": {"method": "r²SCAN+rVV10", "program": "our DFT code", "energy_above_hull_meV_per_atom": 278, "magnetic_order": "none"}, "notes_on_the_results": {"notes": ["The remaining notes are on the crystal's structure and ground state.", "Its volume ends 5% smaller than in the measured structure from which it began. The calculation leaves out thermal and zero-point expansion."]}, "run_times": {"this_property": ["Our DFT code, r²SCAN+rVV10 single point with Bader charges (70 atoms, 60 k-points): 34 s on 16 vCPUs (AMD EPYC)."]}}